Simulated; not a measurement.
{"series": "Permittivity and gap: rutile TiO₂ with 2 Al for Ti and 1 O vacancy in 8 formula units, in the lowest arrangement found, as a (hkl) film clamped to the lattice of SnO₂", "what_changes": "the film's plane", "about": "These values are gathered from the members' own records, and the series may have further members that aren't given here. A pair of members is compared in the methods that have both. The methods disagree on it if two put it in opposite orders, each by more than any stated margin, and it's otherwise too close to tell if one is within that margin. Signs are counted likewise. A percentage is null where the mean size is within the margin. Agreement between methods doesn't show that they're right.", "quantities": [{"quantity": "1000 over the static permittivity normal to the film", "methods_and_checks": ["DFT in VASP at 0 K, in small ordered cells, from structures that the learned potential PET-MAD proposed. Each functional has its own relaxations. A ferroelectric cell's permittivity is that of one frozen domain. So a dopant or strain that makes it more polar can lower it here, and yet raise it at room temperature, by bringing the Curie point nearer. No such permittivity has a check against measurements. Of the checks against measurements that bear on such cells, r²SCAN+rVV10 passed 1 and missed 4, as the members' records say. It missed the check of changes with doping and alloying. A doped cell is one arrangement in one shape of cell, either of which can decide the sign of a change. Undoped rutile TiO₂ is much too soft here. Its permittivity in r²SCAN+rVV10 is about 270 along a and 440 along c, against a measured 90 and 167 at room temperature, and 115 and 251 at 4 K (Samara and Peercy). So it probably turns polar too readily with strain or dopants. In PBEsol even the stress-free crystal distorts, by its vibration at (½, ½, ¼), which the real one doesn't."], "members": [{"member": "(101)", "note": "As the cell repeats, its added Al atoms form endless sheets of sites under 4.7 Å apart. By formal charges, its ions' shifts give a polarisation in µC/cm² of 21.6 in r²SCAN+rVV10, 23.8 in PBEsol and 21.1 in the LDA. Since the film keeps the shear of its dopants' order, lengths in its plane differ by up to 1.2% in r²SCAN+rVV10 from those of an unsheared film on that electrode, whose permittivity could differ by tens of percent. Its own record lists a doubt.", "r²SCAN+rVV10": 13.4, "PBEsol": 14.1, "LDA": 13.2}, {"member": "(110)", "note": "As the cell repeats, its added Al atoms form endless sheets of sites under 4.7 Å apart. By formal charges, its ions' shifts give a polarisation in µC/cm² of 11.2 in r²SCAN+rVV10, 12 in PBEsol and 12 in the LDA. Since the film keeps the shear of its dopants' order, lengths in its plane differ by up to 1.5% in r²SCAN+rVV10 from those of an unsheared film on that electrode, whose permittivity could differ by tens of percent. Its own record lists a doubt.", "r²SCAN+rVV10": 18.1, "PBEsol": 17.4, "LDA": 22.1}], "agreement": {"margin": 0.4, "all methods": {"on_each_member's_sign": {"agree": 2, "disagree": 0}, "on_each_pair's_order": {"agree": 1, "disagree": 0}}, "PBEsol against r²SCAN+rVV10": {"on_each_member's_sign": {"agree": 2, "disagree": 0}, "on_each_pair's_order": {"agree": 1, "disagree": 0}, "mean_difference": 0.0, "mean_absolute_difference_as_percent_of_the_mean_size": 4.4, "mean_absolute_difference_in_changes_between_members_as_percent_of_their_mean_size": 29.8}, "LDA against r²SCAN+rVV10": {"on_each_member's_sign": {"agree": 2, "disagree": 0}, "on_each_pair's_order": {"agree": 1, "disagree": 0}, "mean_difference": 1.9, "mean_absolute_difference_as_percent_of_the_mean_size": 13.3, "mean_absolute_difference_in_changes_between_members_as_percent_of_their_mean_size": 89.4}}}, {"quantity": "1000 over the mean static permittivity", "methods_and_checks": ["DFT in VASP at 0 K, in small ordered cells, from structures that the learned potential PET-MAD proposed. Each functional has its own relaxations. A ferroelectric cell's permittivity is that of one frozen domain. So a dopant or strain that makes it more polar can lower it here, and yet raise it at room temperature, by bringing the Curie point nearer. No such permittivity has a check against measurements. Of the checks against measurements that bear on such cells, r²SCAN+rVV10 passed 1 and missed 4, as the members' records say. It missed the check of changes with doping and alloying. A doped cell is one arrangement in one shape of cell, either of which can decide the sign of a change. Undoped rutile TiO₂ is much too soft here. Its permittivity in r²SCAN+rVV10 is about 270 along a and 440 along c, against a measured 90 and 167 at room temperature, and 115 and 251 at 4 K (Samara and Peercy). So it probably turns polar too readily with strain or dopants. In PBEsol even the stress-free crystal distorts, by its vibration at (½, ½, ¼), which the real one doesn't."], "members": [{"member": "(101)", "note": "As the cell repeats, its added Al atoms form endless sheets of sites under 4.7 Å apart. By formal charges, its ions' shifts give a polarisation in µC/cm² of 21.6 in r²SCAN+rVV10, 23.8 in PBEsol and 21.1 in the LDA. Since the film keeps the shear of its dopants' order, lengths in its plane differ by up to 1.2% in r²SCAN+rVV10 from those of an unsheared film on that electrode, whose permittivity could differ by tens of percent. Its own record lists a doubt.", "r²SCAN+rVV10": 15.9, "PBEsol": 17.3, "LDA": 15.5}, {"member": "(110)", "note": "As the cell repeats, its added Al atoms form endless sheets of sites under 4.7 Å apart. By formal charges, its ions' shifts give a polarisation in µC/cm² of 11.2 in r²SCAN+rVV10, 12 in PBEsol and 12 in the LDA. Since the film keeps the shear of its dopants' order, lengths in its plane differ by up to 1.5% in r²SCAN+rVV10 from those of an unsheared film on that electrode, whose permittivity could differ by tens of percent. Its own record lists a doubt.", "r²SCAN+rVV10": 21.6, "PBEsol": 22.0, "LDA": 23.7}], "agreement": {"margin": 0.4, "all methods": {"on_each_member's_sign": {"agree": 2, "disagree": 0}, "on_each_pair's_order": {"agree": 1, "disagree": 0}}, "PBEsol against r²SCAN+rVV10": {"on_each_member's_sign": {"agree": 2, "disagree": 0}, "on_each_pair's_order": {"agree": 1, "disagree": 0}, "mean_difference": 0.9, "mean_absolute_difference_as_percent_of_the_mean_size": 4.8, "mean_absolute_difference_in_changes_between_members_as_percent_of_their_mean_size": 17.5}, "LDA against r²SCAN+rVV10": {"on_each_member's_sign": {"agree": 2, "disagree": 0}, "on_each_pair's_order": {"agree": 1, "disagree": 0}, "mean_difference": 0.85, "mean_absolute_difference_as_percent_of_the_mean_size": 6.7, "mean_absolute_difference_in_changes_between_members_as_percent_of_their_mean_size": 43.9}}}, {"quantity": "the permittivity between fields of ±1 MV/cm normal to the film", "methods_and_checks": ["DFT in VASP at 0 K, in small ordered cells, from structures that the learned potential PET-MAD proposed. Each functional has its own relaxations. Of the checks against measurements that bear on such cells, r²SCAN+rVV10 passed none and missed 1, as the members' records say. A doped cell is one arrangement in one shape of cell, either of which can decide the sign of a change."], "members": [{"member": "(101)", "note": "As the cell repeats, its added Al atoms form endless sheets of sites under 4.7 Å apart. Since the film keeps the shear of its dopants' order, lengths in its plane differ by up to 1.2% in r²SCAN+rVV10 from those of an unsheared film on that electrode, whose permittivity could differ by tens of percent. Its own record lists a doubt.", "r²SCAN+rVV10": 76.1, "PBEsol": 73.7, "LDA": 78.3}, {"member": "(110)", "note": "As the cell repeats, its added Al atoms form endless sheets of sites under 4.7 Å apart. Since the film keeps the shear of its dopants' order, lengths in its plane differ by up to 1.5% in r²SCAN+rVV10 from those of an unsheared film on that electrode, whose permittivity could differ by tens of percent. Its own record lists a doubt.", "r²SCAN+rVV10": 52.3, "PBEsol": 54.2, "LDA": 44.6}], "agreement": {"margin": 2.2, "all methods": {"on_each_member's_sign": {"agree": 2, "disagree": 0}, "on_each_pair's_order": {"agree": 1, "disagree": 0}}, "PBEsol against r²SCAN+rVV10": {"on_each_member's_sign": {"agree": 2, "disagree": 0}, "on_each_pair's_order": {"agree": 1, "disagree": 0}, "mean_difference": -0.25, "mean_absolute_difference_as_percent_of_the_mean_size": 3.3, "mean_absolute_difference_in_changes_between_members_as_percent_of_their_mean_size": 18.1}, "LDA against r²SCAN+rVV10": {"on_each_member's_sign": {"agree": 2, "disagree": 0}, "on_each_pair's_order": {"agree": 1, "disagree": 0}, "mean_difference": -2.75, "mean_absolute_difference_as_percent_of_the_mean_size": 7.7, "mean_absolute_difference_in_changes_between_members_as_percent_of_their_mean_size": 41.6}}}, {"quantity": "the gap, in eV", "methods_and_checks": ["DFT in VASP at 0 K, in small ordered cells, from structures that the learned potential PET-MAD proposed. Each functional has its own relaxations, but for the hybrids and any G₀W₀, which are on the r²SCAN+rVV10 structures. Of the checks against measurements that bear on such cells, HSE06 passed 1 and missed none, as the members' records say. A doped cell is one arrangement in one shape of cell, either of which can decide the sign of a change."], "members": [{"member": "(101)", "note": "As the cell repeats, its added Al atoms form endless sheets of sites under 4.7 Å apart. Since the film keeps the shear of its dopants' order, lengths in its plane differ by up to 1.2% in r²SCAN+rVV10 from those of an unsheared film on that electrode, whose permittivity could differ by tens of percent. Its own record lists a doubt.", "r²SCAN+rVV10": 2.62, "PBEsol": 2.29, "LDA": 2.18, "HSE06": 3.83, "dielectric-dependent hybrid": 3.93}, {"member": "(110)", "note": "As the cell repeats, its added Al atoms form endless sheets of sites under 4.7 Å apart. Since the film keeps the shear of its dopants' order, lengths in its plane differ by up to 1.5% in r²SCAN+rVV10 from those of an unsheared film on that electrode, whose permittivity could differ by tens of percent. Its own record lists a doubt.", "r²SCAN+rVV10": 2.71, "PBEsol": 2.34, "LDA": 2.31, "HSE06": 3.94, "dielectric-dependent hybrid": 4.05}], "agreement": {"margin": 0.02, "all methods": {"on_each_member's_sign": {"agree": 2, "disagree": 0}, "on_each_pair's_order": {"agree": 1, "disagree": 0}}, "PBEsol against r²SCAN+rVV10": {"on_each_member's_sign": {"agree": 2, "disagree": 0}, "on_each_pair's_order": {"agree": 1, "disagree": 0}, "mean_difference": -0.35, "mean_absolute_difference_as_percent_of_the_mean_size": 13.1, "mean_absolute_difference_in_changes_between_members_as_percent_of_their_mean_size": 44.4}, "LDA against r²SCAN+rVV10": {"on_each_member's_sign": {"agree": 2, "disagree": 0}, "on_each_pair's_order": {"agree": 1, "disagree": 0}, "mean_difference": -0.42, "mean_absolute_difference_as_percent_of_the_mean_size": 15.8, "mean_absolute_difference_in_changes_between_members_as_percent_of_their_mean_size": 44.4}, "HSE06 against r²SCAN+rVV10": {"on_each_member's_sign": {"agree": 2, "disagree": 0}, "on_each_pair's_order": {"agree": 1, "disagree": 0}, "mean_difference": 1.22, "mean_absolute_difference_as_percent_of_the_mean_size": 45.8, "mean_absolute_difference_in_changes_between_members_as_percent_of_their_mean_size": 22.2}, "dielectric-dependent hybrid against r²SCAN+rVV10": {"on_each_member's_sign": {"agree": 2, "disagree": 0}, "on_each_pair's_order": {"agree": 1, "disagree": 0}, "mean_difference": 1.32, "mean_absolute_difference_as_percent_of_the_mean_size": 49.7, "mean_absolute_difference_in_changes_between_members_as_percent_of_their_mean_size": 33.3}}}]}